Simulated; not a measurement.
{"material": "Si₀.₁₂₅Ge₀.₈₇₅/Si₀.₅Ge₀.₅ on Si₀.₅Ge₀.₅(001)", "family": "junctions of silicon, germanium and tin", "design": {"substrate": "Si0.5Ge0.5", "face": "001", "first": "Si0.125Ge0.875", "second": "Si0.5Ge0.5"}, "junction": "Si₀.₁₂₅Ge₀.₈₇₅/Si₀.₅Ge₀.₅ on Si₀.₅Ge₀.₅(001)", "substrate": "Si0.5Ge0.5", "face": "001", "method": "VASP. Each layer is strained to the substrate's lattice and relaxed in r²SCAN+rVV10. Its band edges are HSE06's, plus the shift that spin–orbit coupling gives the valence edge in r²SCAN. A superlattice of the two, relaxed in r²SCAN, lines them up. An alloy's conduction edge is the centre of its lowest unfolded valley. Its valence edge comes from the centre of its cell's three top levels, split again by the standard three-band formula, with its parents' calculated splitting under this strain and the cell's own strength of spin–orbit coupling.", "check_against_measurements": {"summary": "Against 19 measured junctions on (001), the barrier for holes missed by 0.10 eV on average, which passed narrowly. Most were measured by only one laboratory each, 17 have pure silicon as one side, and only three differ in tin, by up to 10%. The four barriers for electrons all join silicon to alloys with at most 35% germanium, so those in germanium-rich or tin alloys are unchecked, as are junctions of germanium with its tin alloys, the (110) face and the gaps.", "properties": {"barrier for holes": {"bar": "met", "least_change_taken_as_resolved": "0.2 eV"}, "barrier for electrons": {"bar": "missed, with only four measured junctions against the six needed, though those were 0.05 eV off on average", "least_change_taken_as_resolved": "0.2 eV"}}}, "limits": "The atoms are at rest and the interfaces abrupt. Each layer is taken as coherent and uniform, whether or not it could be grown so. This method's gaps are mostly too small, by up to about 0.3 eV in cubic III–V compounds, 0.5 in cubic II–VI ones and 0.9 in ZnO, so it can close a narrow gap that is really open. Against the centre of the top levels in cells of 256 atoms, in r²SCAN without spin–orbit coupling, an alloy's valence edge was mostly within 0.04 eV, but up to 0.12 too low in alloys of very unlike anions, whose highest, partly localised level lay up to 0.18 above it. The small cell also mixes the valleys, so the conduction edge can lie 0.3 eV above the cell's lowest level, and is then uncertain by about 0.1.", "definition": "A barrier is the step in energy that a carrier meets in passing from the first layer into the second, as the mean of the superlattice's two interfaces. For electrons it is the second layer's conduction edge less the first's, and for holes the first layer's valence edge less the second's.", "barriers_eV": {"HSE06": {"electrons": -0.204, "holes": 0.367}, "HSE06 with spin–orbit coupling": {"electrons": -0.204, "holes": 0.396}}, "alignment_as_calculated": "of type II, with electrons in the second layer and holes in the first, whose edges lie 0.57 eV apart", "first_layer": {"material": "Si0.125Ge0.875", "cell": "one special quasirandom structure of 32 atoms", "unstrained_a_by_Vegards_law_A": 5.623, "mean_strain_in_plane_percent": -1.46, "strain_along_growth_axis_percent": 0.97, "mean_tensile_stress_in_plane_GPa": -2.2, "mean_bond_lengths_A": {"Ge–Ge": 2.429, "Si–Ge": 2.391, "Si–Si": 2.357}, "band_gap_eV": {"HSE06": 0.864, "HSE06 with spin–orbit coupling": 0.777}, "HSE06_valleys_above_conduction_edge_eV": {"Δ": [0.0, 0.0, 0.22], "L": [0.09, 0.07, 0.08, 0.07], "X": [0.18, 0.16, 0.33], "Γ": [0.54]}, "splitting_of_top_two_valence_bands_from_its_parents_under_this_strain_eV": 0.101, "small_cells_own_highest_level_above_the_valence_edge_eV": -0.004, "structure_before_relaxing": {"cell_A": [[7.836, 0.0, 0.0], [0.0, 7.836, 0.0], [0.0, 0.0, 11.402]], "symbols": ["Si", "Si", "Ge", "Ge", "Ge", "Ge", "Ge", "Ge", "Ge", "Ge", "Ge", "Ge", "Ge", "Ge", "Ge", "Ge", "Ge", "Ge", "Ge", "Si", "Ge", "Ge", "Ge", "Si", "Ge", "Ge", "Ge", "Ge", "Ge", "Ge", "Ge", "Ge"], "positions_A": [[0.0, 0.0, 0.713], [1.959, 0.0, 2.138], [1.959, 1.959, 3.563], [0.0, 1.959, 4.989], [0.0, 0.0, 6.414], [1.959, 0.0, 7.839], [1.959, 1.959, 9.264], [0.0, 1.959, 10.69], [0.0, 3.918, 0.713], [1.959, 3.918, 2.138], [1.959, 5.877, 3.563], [0.0, 5.877, 4.989], [0.0, 3.918, 6.414], [1.959, 3.918, 7.839], [1.959, 5.877, 9.264], [0.0, 5.877, 10.69], [3.918, 0.0, 0.713], [5.877, 0.0, 2.138], [5.877, 1.959, 3.563], [3.918, 1.959, 4.989], [3.918, 0.0, 6.414], [5.877, 0.0, 7.839], [5.877, 1.959, 9.264], [3.918, 1.959, 10.69], [3.918, 3.918, 0.713], [5.877, 3.918, 2.138], [5.877, 5.877, 3.563], [3.918, 5.877, 4.989], [3.918, 3.918, 6.414], [5.877, 3.918, 7.839], [5.877, 5.877, 9.264], [3.918, 5.877, 10.69]]}, "structure_after_relaxing": {"cell_A": [[7.836, 0.0, 0.0], [0.0, 7.836, 0.0], [0.0, 0.0, 11.355]], "symbols": ["Si", "Si", "Ge", "Ge", "Ge", "Ge", "Ge", "Ge", "Ge", "Ge", "Ge", "Ge", "Ge", "Ge", "Ge", "Ge", "Ge", "Ge", "Ge", "Si", "Ge", "Ge", "Ge", "Si", "Ge", "Ge", "Ge", "Ge", "Ge", "Ge", "Ge", "Ge"], "positions_A": [[0.025, 0.006, 0.737], [1.942, 0.008, 2.108], [1.982, 1.927, 3.542], [0.004, 1.955, 4.961], [0.0, 0.005, 6.393], [1.967, 0.009, 7.807], [1.982, 1.956, 9.255], [0.004, 1.929, 10.673], [0.0, 3.914, 0.716], [1.967, 3.909, 2.129], [1.96, 5.907, 3.512], [0.005, 5.881, 4.962], [0.005, 3.913, 6.388], [1.963, 3.909, 7.812], [1.96, 5.881, 9.225], [0.005, 5.908, 10.674], [3.892, 0.026, 0.71], [5.896, 0.008, 2.107], [5.854, 1.954, 3.565], [3.913, 1.95, 4.955], [3.918, 0.028, 6.365], [5.869, 0.009, 7.806], [5.855, 1.951, 9.261], [3.915, 1.954, 10.651], [3.918, 3.892, 0.687], [5.869, 3.91, 2.13], [5.876, 5.882, 3.538], [3.912, 5.886, 4.956], [3.913, 3.891, 6.358], [5.873, 3.909, 7.812], [5.878, 5.885, 9.23], [3.915, 5.882, 10.65]]}}, "second_layer": {"material": "Si0.5Ge0.5", "cell": "one special quasirandom structure of 32 atoms", "unstrained_a_by_Vegards_law_A": 5.541, "mean_strain_in_plane_percent": 0.0, "strain_along_growth_axis_percent": -0.26, "mean_tensile_stress_in_plane_GPa": 0.2, "mean_bond_lengths_A": {"Ge–Ge": 2.439, "Si–Ge": 2.396, "Si–Si": 2.359}, "band_gap_eV": {"HSE06": 1.027, "HSE06 with spin–orbit coupling": 0.968}, "HSE06_valleys_above_conduction_edge_eV": {"Δ": [0.06, 0.06, 0.0], "X": [0.2, 0.2, 0.13], "L": [0.46, 0.46, 0.46, 0.46], "Γ": [1.49]}, "splitting_of_top_two_valence_bands_from_its_parents_under_this_strain_eV": 0.0, "small_cells_own_highest_level_above_the_valence_edge_eV": 0.003, "structure_before_relaxing": {"cell_A": [[7.836, 0.0, 0.0], [0.0, 7.836, 0.0], [0.0, 0.0, 11.082]], "symbols": ["Ge", "Si", "Ge", "Ge", "Ge", "Ge", "Si", "Ge", "Si", "Si", "Si", "Ge", "Si", "Ge", "Ge", "Ge", "Ge", "Si", "Si", "Si", "Ge", "Ge", "Ge", "Si", "Si", "Si", "Ge", "Si", "Si", "Ge", "Si", "Si"], "positions_A": [[0.0, 0.0, 0.693], [1.959, 0.0, 2.078], [1.959, 1.959, 3.463], [0.0, 1.959, 4.848], [0.0, 0.0, 6.234], [1.959, 0.0, 7.619], [1.959, 1.959, 9.004], [0.0, 1.959, 10.389], [0.0, 3.918, 0.693], [1.959, 3.918, 2.078], [1.959, 5.877, 3.463], [0.0, 5.877, 4.848], [0.0, 3.918, 6.234], [1.959, 3.918, 7.619], [1.959, 5.877, 9.004], [0.0, 5.877, 10.389], [3.918, 0.0, 0.693], [5.877, 0.0, 2.078], [5.877, 1.959, 3.463], [3.918, 1.959, 4.848], [3.918, 0.0, 6.234], [5.877, 0.0, 7.619], [5.877, 1.959, 9.004], [3.918, 1.959, 10.389], [3.918, 3.918, 0.693], [5.877, 3.918, 2.078], [5.877, 5.877, 3.463], [3.918, 5.877, 4.848], [3.918, 3.918, 6.234], [5.877, 3.918, 7.619], [5.877, 5.877, 9.004], [3.918, 5.877, 10.389]]}, "structure_after_relaxing": {"cell_A": [[7.836, 0.0, 0.0], [0.0, 7.836, 0.0], [0.0, 0.0, 11.053]], "symbols": ["Ge", "Si", "Ge", "Ge", "Ge", "Ge", "Si", "Ge", "Si", "Si", "Si", "Ge", "Si", "Ge", "Ge", "Ge", "Ge", "Si", "Si", "Si", "Ge", "Ge", "Ge", "Si", "Si", "Si", "Ge", "Si", "Si", "Ge", "Si", "Si"], "positions_A": [[0.0, -0.0, 0.748], [1.976, -0.028, 2.099], [1.989, 1.974, 3.428], [-0.031, 1.99, 4.814], [-0.0, 0.0, 6.221], [1.977, 0.031, 7.628], [1.989, 1.977, 9.006], [0.031, 1.989, 10.385], [0.0, 3.918, 0.743], [1.973, 3.946, 2.046], [1.99, 5.862, 3.428], [0.031, 5.846, 4.814], [-0.0, 3.918, 6.218], [1.974, 3.888, 7.569], [1.989, 5.86, 9.006], [-0.031, 5.847, 10.385], [3.918, 0.0, 0.689], [5.86, 0.028, 2.099], [5.847, 1.974, 3.428], [3.946, 1.989, 4.813], [3.918, -0.0, 6.162], [5.859, -0.031, 7.628], [5.848, 1.976, 9.006], [3.89, 1.989, 10.383], [3.918, 3.918, 0.689], [5.863, 3.89, 2.046], [5.847, 5.862, 3.428], [3.89, 5.847, 4.813], [3.918, 3.918, 6.164], [5.862, 3.948, 7.569], [5.847, 5.859, 9.006], [3.946, 5.847, 10.383]]}}, "superlattice_before_relaxing": {"cell_A": [[7.836, 0.0, 0.0], [0.0, 7.836, 0.0], [0.0, 0.0, 33.611]], "symbols": ["Si", "Si", "Ge", "Ge", "Ge", "Ge", "Ge", "Ge", "Ge", "Ge", "Ge", "Ge", "Ge", "Ge", "Ge", "Ge", "Ge", "Ge", "Ge", "Si", "Ge", "Ge", "Ge", "Si", "Ge", "Ge", "Ge", "Ge", "Ge", "Ge", "Ge", "Ge", "Si", "Si", "Ge", "Ge", "Ge", "Ge", "Ge", "Ge", "Ge", "Ge", "Ge", "Si", "Ge", "Ge", "Ge", "Ge", "Ge", "Si", "Ge", "Ge", "Ge", "Ge", "Si", "Ge", "Si", "Si", "Si", "Ge", "Si", "Ge", "Ge", "Ge", "Ge", "Si", "Si", "Si", "Ge", "Ge", "Ge", "Si", "Si", "Si", "Ge", "Si", "Si", "Ge", "Si", "Si", "Ge", "Si", "Ge", "Ge", "Si", "Si", "Si", "Ge", "Ge", "Si", "Si", "Si", "Si", "Si", "Ge", "Si"], "positions_A": [[0.025, 0.006, 0.737], [1.942, 0.008, 2.108], [1.982, 1.927, 3.542], [0.004, 1.955, 4.961], [0.0, 0.005, 6.393], [1.967, 0.009, 7.807], [1.982, 1.956, 9.255], [0.004, 1.929, 10.673], [0.0, 3.914, 0.716], [1.967, 3.909, 2.129], [1.96, 5.907, 3.512], [0.005, 5.881, 4.962], [0.005, 3.913, 6.388], [1.963, 3.909, 7.812], [1.96, 5.881, 9.225], [0.005, 5.908, 10.674], [3.892, 0.026, 0.71], [5.896, 0.008, 2.107], [5.854, 1.954, 3.565], [3.913, 1.95, 4.955], [3.918, 0.028, 6.365], [5.869, 0.009, 7.806], [5.855, 1.951, 9.261], [3.915, 1.954, 10.651], [3.918, 3.892, 0.687], [5.869, 3.91, 2.13], [5.876, 5.882, 3.538], [3.912, 5.886, 4.956], [3.913, 3.891, 6.358], [5.873, 3.909, 7.812], [5.878, 5.885, 9.23], [3.915, 5.882, 10.65], [0.025, 0.006, 12.092], [1.942, 0.008, 13.462], [1.982, 1.927, 14.896], [0.004, 1.955, 16.315], [0.0, 3.914, 12.071], [1.967, 3.909, 13.484], [1.96, 5.907, 14.867], [0.005, 5.881, 16.316], [3.892, 0.026, 12.064], [5.896, 0.008, 13.462], [5.854, 1.954, 14.919], [3.913, 1.95, 16.309], [3.918, 3.892, 12.041], [5.869, 3.91, 13.485], [5.876, 5.882, 14.892], [3.912, 5.886, 16.311], [0.0, 7.836, 17.78], [1.976, 7.808, 19.131], [1.989, 1.974, 20.46], [7.806, 1.99, 21.846], [7.836, 0.0, 23.252], [1.977, 0.031, 24.66], [1.989, 1.977, 26.038], [0.031, 1.989, 27.417], [0.0, 3.918, 17.774], [1.973, 3.946, 19.078], [1.99, 5.862, 20.46], [0.031, 5.846, 21.846], [0.0, 3.918, 23.249], [1.974, 3.888, 24.601], [1.989, 5.86, 26.038], [7.805, 5.847, 27.417], [3.918, 0.0, 17.721], [5.86, 0.028, 19.131], [5.847, 1.974, 20.46], [3.946, 1.989, 21.845], [3.918, 0.0, 23.193], [5.859, 7.806, 24.66], [5.848, 1.976, 26.038], [3.89, 1.989, 27.415], [3.918, 3.918, 17.721], [5.863, 3.89, 19.078], [5.847, 5.862, 20.46], [3.89, 5.847, 21.845], [3.918, 3.918, 23.196], [5.862, 3.948, 24.601], [5.847, 5.859, 26.038], [3.946, 5.847, 27.415], [0.0, 7.836, 28.833], [1.976, 7.808, 30.184], [1.989, 1.974, 31.512], [7.806, 1.99, 32.899], [0.0, 3.918, 28.827], [1.973, 3.946, 30.13], [1.99, 5.862, 31.513], [0.031, 5.846, 32.899], [3.918, 0.0, 28.774], [5.86, 0.028, 30.184], [5.847, 1.974, 31.513], [3.946, 1.989, 32.898], [3.918, 3.918, 28.774], [5.863, 3.89, 30.13], [5.847, 5.862, 31.512], [3.89, 5.847, 32.898]]}, "superlattice_after_relaxing": {"cell_A": [[7.836, 0.0, 0.0], [0.0, 7.836, 0.0], [0.0, 0.0, 33.611]], "symbols": ["Si", "Si", "Ge", "Ge", "Ge", "Ge", "Ge", "Ge", "Ge", "Ge", "Ge", "Ge", "Ge", "Ge", "Ge", "Ge", "Ge", "Ge", "Ge", "Si", "Ge", "Ge", "Ge", "Si", "Ge", "Ge", "Ge", "Ge", "Ge", "Ge", "Ge", "Ge", "Si", "Si", "Ge", "Ge", "Ge", "Ge", "Ge", "Ge", "Ge", "Ge", "Ge", "Si", "Ge", "Ge", "Ge", "Ge", "Ge", "Si", "Ge", "Ge", "Ge", "Ge", "Si", "Ge", "Si", "Si", "Si", "Ge", "Si", "Ge", "Ge", "Ge", "Ge", "Si", "Si", "Si", "Ge", "Ge", "Ge", "Si", "Si", "Si", "Ge", "Si", "Si", "Ge", "Si", "Si", "Ge", "Si", "Ge", "Ge", "Si", "Si", "Si", "Ge", "Ge", "Si", "Si", "Si", "Si", "Si", "Ge", "Si"], "positions_A": [[0.028, 0.007, 0.723], [1.947, 0.011, 2.088], [1.989, 1.925, 3.529], [0.002, 1.955, 4.942], [0.0, 0.008, 6.387], [1.967, 0.011, 7.806], [1.983, 1.954, 9.26], [0.005, 1.927, 10.682], [0.001, 3.91, 0.71], [1.973, 3.907, 2.116], [1.959, 5.91, 3.497], [0.007, 5.882, 4.955], [0.004, 3.911, 6.381], [1.964, 3.908, 7.813], [1.959, 5.883, 9.229], [0.004, 5.911, 10.683], [3.89, -0.0, 0.673], [5.892, -0.0, 2.085], [5.846, 1.953, 3.542], [3.915, 1.95, 4.948], [3.918, 0.028, 6.361], [5.869, 0.01, 7.805], [5.854, 1.95, 9.266], [3.914, 1.952, 10.661], [3.917, 3.918, 0.657], [5.863, 3.92, 2.115], [5.876, 5.885, 3.531], [3.91, 5.887, 4.948], [3.914, 3.891, 6.354], [5.873, 3.91, 7.813], [5.878, 5.888, 9.235], [3.915, 5.885, 10.661], [0.026, 0.006, 12.108], [1.939, 0.008, 13.484], [1.978, 1.932, 14.913], [0.012, 1.978, 16.354], [0.0, 3.914, 12.079], [1.966, 3.911, 13.495], [1.958, 5.905, 14.889], [-0.0, 5.858, 16.341], [3.891, 0.029, 12.084], [5.899, 0.013, 13.485], [5.857, 1.959, 14.949], [3.906, 1.97, 16.33], [3.918, 3.89, 12.051], [5.87, 3.906, 13.496], [5.877, 5.877, 14.904], [3.917, 5.865, 16.329], [0.0, 7.834, 17.774], [1.971, 7.817, 19.13], [1.983, 1.976, 20.461], [7.801, 1.992, 21.845], [7.835, -0.003, 23.247], [1.978, 0.03, 24.659], [1.991, 1.98, 26.039], [0.031, 1.993, 27.419], [0.006, 3.919, 17.744], [1.972, 3.936, 19.061], [1.991, 5.858, 20.442], [0.032, 5.843, 21.834], [-0.0, 3.92, 23.245], [1.975, 3.887, 24.597], [1.99, 5.856, 26.04], [7.803, 5.842, 27.419], [3.916, 0.028, 17.734], [5.864, 0.025, 19.128], [5.851, 1.979, 20.445], [3.949, 1.991, 21.833], [3.919, -0.001, 23.186], [5.858, 7.804, 24.659], [5.847, 1.978, 26.038], [3.891, 1.995, 27.421], [3.91, 3.892, 17.695], [5.863, 3.891, 19.049], [5.845, 5.856, 20.447], [3.889, 5.844, 21.834], [3.918, 3.918, 23.189], [5.861, 3.95, 24.597], [5.845, 5.856, 26.039], [3.947, 5.841, 27.42], [-0.0, 7.836, 28.827], [1.977, 7.805, 30.172], [1.988, 1.961, 31.507], [7.817, 1.93, 32.91], [-0.002, 3.918, 28.839], [1.968, 3.949, 30.147], [1.985, 5.875, 31.522], [0.031, 5.905, 32.923], [3.919, -0.001, 28.767], [5.86, 0.029, 30.174], [5.85, 1.955, 31.528], [3.936, 1.957, 32.896], [3.921, 3.919, 28.795], [5.868, 3.889, 30.16], [5.852, 5.882, 31.523], [3.891, 5.878, 32.897]]}, "run_times": ["r²SCAN+rVV10 relaxation of a strained layer in VASP, 2 runs (32 atoms): 937 to 1,251 s each on 16 vCPUs (AMD EPYC).", "r²SCAN and HSE06 levels of a strained layer in VASP, 2 runs (32 atoms): 923 to 2,819 s each on 16 vCPUs (AMD EPYC).", "r²SCAN levels of a strained layer, without and with spin–orbit coupling, in VASP, 2 runs (32 atoms): 746 to 814 s each on 16 vCPUs (AMD EPYC).", "r²SCAN relaxation of the superlattice in VASP (96 atoms): 1,256 s on 60 vCPUs (Intel Xeon)."]}